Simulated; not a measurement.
{"formula": "Mg3Bi2", "space_group": "P-3m1", "property": "the elastic constants, and the bulk, shear and Young's moduli", "method": {"name": "small strains, starting from the crystal as relaxed in vdW-DF-cx", "program": "VASP 6.6.1", "run_in": "vdW-DF-cx", "as_run": ["VASP strained the relaxed crystal, in vdW-DF-cx."], "in_general": "The cell is strained slightly along each independent direction, its atoms are relaxed, and the elastic constants are read from the stresses, in the ground state's own method and magnetic order. The moduli are Hill's means for a dense polycrystal at 0 K. They say how a perfect crystal gives at first, and nothing of when it yields or breaks. Our DFT code, VASP or ABINIT gives the forces and stresses, and our own scripts fit the constants to them. Outside our DFT code they also relax the atoms, and they correct VASP's stress for its cutoff."}, "notes": ["VASP strained the relaxed crystal, in vdW-DF-cx."], "values": {"bulk_modulus_in_GPa": 39, "shear_modulus_in_GPa": 17, "Young's_modulus_in_GPa": 44}, "structure": {"cell": {"a": 4.672, "c": 7.377}, "sites": [["Mg", "1a", 0, 0, 0], ["Mg", "2d", "1/3", "2/3", 0.3721], ["Bi", "2d", "1/3", "2/3", 0.7809]], "relaxed_in": "vdW-DF-cx", "starting_structure": "a calculated one from the Materials Project"}, "notes_on_the_results": {"notes": ["Elastic constants in GPa (atoms relaxed under strains of about 2%, x along a and y in the plane of a and b): C₁₁ = 63.6, C₁₂ = 33.9, C₁₃ = 21.7, C₃₃ = 70.0, C₄₄ = 15.8, C₁₄ = −3.5.", "A polycrystal, by Hill's mean: bulk modulus 39.0 GPa, shear modulus 16.6 GPa, Young's modulus 43.6 GPa, Poisson's ratio 0.31."]}, "run_times": {"this_calculation": ["The learned potential PET-OMat, finite-difference Hessian to precondition DFT's relaxation, 4 runs (5 atoms): 9 to 12 s each on 4 vCPUs (AMD EPYC), summing to 40 s.", "VASP, vdW-DF-cx relaxation in a fixed cell for the elastic constants, 4 runs (5 atoms, 2,025 k-points, 3 steps): 9.4 to 21 min each on 16 vCPUs (AMD EPYC), summing to 56 min.", "Together these used 15 vCPU-hours."]}}